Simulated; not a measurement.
{"formula": "CaF2", "space_group": "Fm-3m", "property": "the electronic and static permittivities, Born charges and optical vibrations at Γ", "method": {"name": "the dielectric response, starting from the crystal as relaxed in BLYP", "program": "our DFT code", "run_in": "BLYP", "as_run": ["Our DFT code calculated the response to a field and the vibrations at Γ by perturbation theory in BLYP, for the relaxed crystal."], "by_quantity": ["birefringence: BLYP, of the electrons alone, at long wavelengths; in size", "refractive index: BLYP, of the electrons alone, at long wavelengths"], "in_general": "Perturbation theory gives the electronic permittivity and, except in most magnets, the Born charges. Where it can't take the ground state's functional, another stands in. Harmonic vibrations give the ions' part. Against measurements, r²SCAN's electronic permittivity was typically 5% off (HSE06's 2%), at worst 31% high or 66% low, and the top frequency 3%. Across 120 crystals, r²SCAN's static permittivity was typically 4% off below 20, and 21% above. Our DFT code gives the electrons' response and force constants. A repeat uses VASP. Our own scripts take slopes where runs give only forces or Berry phases, impose symmetry and sum rules, find the modes, and apply Gonze and Lee's formulas."}, "notes": ["Our DFT code calculated the response to a field and the vibrations at Γ by perturbation theory in BLYP, for the relaxed crystal."], "values": {"electronic_permittivity": 2.23, "static_permittivity": 8.8, "refractive_index": 1.493, "birefringence": 0, "lowest_optical_vibration_at_Γ_in_cm⁻¹": 224, "highest_vibration_at_Γ_without_the_longitudinal_shift_in_cm⁻¹": 303, "highest_vibration_at_Γ_with_the_longitudinal_shift_in_cm⁻¹": 443}, "structure": {"cell": {"a": 5.55}, "sites": [["Ca", "4a", 0, 0, 0], ["F", "8c", 0.25, 0.25, 0.25]], "relaxed_in": "BLYP", "starting_structure": "a measured one from the Crystallography Open Database"}, "notes_on_the_results": {"notes": ["Electronic permittivity ε∞, with the ions held: 2.23. Well below the gap and above the vibrations, the mean gives a refractive index of 1.493.", "Born charges in e, as means over directions: Ca +2.35, F −1.18.", "Static permittivity, with the ions free and the cell held: 8.75. The ions' part comes from the vibration at 224 cm⁻¹, whose kinetic energy is 51% F and 49% Ca.", "Optical vibrations at Γ, without the longitudinal shift, in cm⁻¹: 224* (×3), 303 (×3). Those marked * are infrared-active. The lowest one's kinetic energy is 51% F and 49% Ca, and the highest one's 100% F. With the field that a long polar wave brings, the highest frequency in any direction is 443 cm⁻¹, and that vibration's kinetic energy is 51% F and 49% Ca."]}, "run_times": {"this_calculation": ["Our DFT code, BLYP DFPT Γ-point phonons, permittivity and Born charges with their ground state (3 atoms, 6×6×6 k-mesh): 9 s on 4 vCPUs (Intel Xeon)."]}}